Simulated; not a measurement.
{"formula": "K3YF6", "space_group": "P2_1/c", "property": "the electronic and static permittivities, Born charges and optical vibrations at Γ", "method": {"name": "the dielectric response, starting from the crystal as relaxed in r²SCAN+rVV10", "program": "our DFT code", "run_in": "r²SCAN+rVV10", "as_run": ["Our DFT code calculated the response to a field by perturbation theory in r²SCAN, and the vibrations at Γ from displacements in r²SCAN+rVV10, for the relaxed crystal."], "by_quantity": ["birefringence: r²SCAN, of the electrons alone, at long wavelengths; in size", "electronic permittivity: r²SCAN", "refractive index: r²SCAN, of the electrons alone, at long wavelengths"], "in_general": "Perturbation theory gives the electronic permittivity and, except in most magnets, the Born charges. Where it can't take the ground state's functional, another stands in. Harmonic vibrations give the ions' part. Against measurements, r²SCAN's electronic permittivity was typically 5% off (HSE06's 2%), at worst 31% high or 66% low, and the top frequency 3%. Across 120 crystals, r²SCAN's static permittivity was typically 4% off below 20, and 21% above. Our DFT code gives the electrons' response and force constants. A repeat uses VASP. Our own scripts take slopes where runs give only forces or Berry phases, impose symmetry and sum rules, find the modes, and apply Gonze and Lee's formulas."}, "notes": ["Our DFT code calculated the response to a field by perturbation theory in r²SCAN, and the vibrations at Γ from displacements in r²SCAN+rVV10, for the relaxed crystal."], "structure": {"cell": {"a": 6.244, "b": 6.542, "c": 10.684, "beta": 124.03}, "sites": [["K", "2a", 0, 0, 0], ["K", "4e", 0.2217, 0.058, 0.7432], ["Y", "2d", 0.5, 0, 0.5], ["F", "4e", 0.168, 0.1783, 0.4486], ["F", "4e", 0.2515, 0.7312, 0.4227], ["F", "4e", 0.3974, 0.0639, 0.2734]], "relaxed_in": "r²SCAN+rVV10", "starting_structure": "a calculated one from the Materials Project"}, "values": {"electronic_permittivity": "1.96 (in r²SCAN)", "static_permittivity": 8.2, "refractive_index": "1.401 (in r²SCAN)", "birefringence": "0.008 (in r²SCAN)", "lowest_optical_vibration_at_Γ_in_cm⁻¹": 36, "highest_vibration_at_Γ_without_the_longitudinal_shift_in_cm⁻¹": 470, "highest_vibration_at_Γ_with_the_longitudinal_shift_in_cm⁻¹": 477}, "notes_on_the_results": {"notes": ["Electronic permittivity ε∞, with the ions held: 1.97 along b, and from 1.95 to 1.97 in the plane of a and c, with a mean of 1.96. Well below the gap and above the vibrations, the mean gives a refractive index of 1.401, and the birefringence is 0.008.", "Born charges in e, as means over directions: K1 +1.19, K2 +1.15, Y +3.36, F1 −1.14 (principal values −1.62, −0.92 and −0.89), F2 −1.14 (principal values −1.66, −0.91 and −0.86), F3 −1.14 (principal values −1.60, −0.98 and −0.84).", "Static permittivity, with the ions free and the cell held: 6.82 along b, and from 5.96 to 11.9 in the plane of a and c, with a mean of 8.23. Of the 6.26 that the ions add to the mean, 2.00 comes from the vibration at 51 cm⁻¹ (kinetic energy 55% F, 26% Y and 20% K). The lowest vibration that adds 0.1 or more is at 36 cm⁻¹ (51% F, 28% Y and 21% K), and adds 0.40. The polar vibrations' mean frequency, weighted by what each adds and taken over inverse squares, is 70 cm⁻¹.", "Optical vibrations at Γ, without the longitudinal shift, run from 36 to 470 cm⁻¹, and number 57. The lowest one's kinetic energy is 51% F, 28% Y and 21% K, and the highest one's 100% F. With the field that a long polar wave brings, the highest frequency in any direction is 477 cm⁻¹, and that vibration's kinetic energy is 71% F and 26% Y."]}, "run_times": {"this_calculation": ["Our DFT code, r²SCAN+rVV10 finite-difference Γ-point phonons with their ground state (20 atoms, 24 k-points): 2.4 min on 16 vCPUs (Intel Xeon).", "Our DFT code, r²SCAN DFPT permittivity and Born charges with their ground state (20 atoms, 24 k-points, further k-points of its own for the field's response): 12 s on 16 vCPUs (AMD EPYC).", "Together these used 42 vCPU-minutes."]}}